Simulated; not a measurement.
{"formula": "NbC", "space_group": "Fm-3m", "property": "relaxed structure and ground state", "method": {"name": "PBE", "program": "dft", "in_general": "The crystal is relaxed with density functional theory in a plane-wave PAW code, using PBE, a GGA functional, with spin. DFT starts from a learned potential's guess (PET-MAD or PET-OMat) where that lies near the starting structure, and from the starting structure too where the guess goes far. A few collinear magnetic orders are tried wherever a moment survives, and the relaxation keeps the starting symmetry unless such an order lowers it. All this is at 0 K, for perfectly ordered crystals, without zero-point energy, spin–orbit coupling, a Hubbard U or long-range dispersion forces."}, "values": {"volume_Å3_per_atom": 11.28, "density_g_per_cm3": 7.72, "formation_energy_eV_per_atom": -0.543, "band_gap_eV": 0.0, "magnetic_order": "none"}, "structure": {"cell": {"a": 4.485}, "sites": [["Nb", "4a", 0, 0, 0], ["C", "4b", 0.5, 0.5, 0.5]], "relaxed_in": "PBE", "starting_structure": "a measured one from the Crystallography Open Database", "before_relaxation": {"space_group": "Fm-3m", "cell": {"a": 4.469}, "sites": [["Nb", "4a", 0, 0, 0], ["C", "4b", 0.5, 0.5, 0.5]]}}, "measured": ["Measured at an unlisted temperature: a = 4.469 Å (Wyckoff, Crystal Structures, volume 1, 1963; COD 9008682). The relaxed volume is 1.1% larger."], "notes_on_the_results": {"notes": ["Relaxed NbC: space group Fm-3m, 2 atoms in the primitive cell, 11.28 Å³ per atom, 7.72 g/cm³", "Neighbours: Nb has 6 C at 2.24 Å and 12 Nb at 3.17 Å [NbC₆ octahedron]. C has 6 Nb at 2.24 Å.", "Formation energy: −0.543 eV per atom, from bcc Nb (space group Im-3m) and graphite (space group P6_3/mmc).", "Magnetism: no moments. No lower state came from starting with parallel spins.", "Band gap (PBE): none, so it is a metal. The density of states at the Fermi level, averaged over about 0.1 eV, is 0.37 per eV per atom."]}, "run_times": {"this_calculation": ["PBE single point, 4 runs (2 atoms): from 1 s (13×13×13 k-mesh, light settings) to 4 s (13×13×13 k-mesh, spin-polarised, light settings) on 4 vCPUs (Intel Xeon), summing to 9 s.", "PBE relaxation, 2 runs (2 atoms, 4 steps): 11 s (16×16×16 k-mesh) and 12 s (21×21×21 k-mesh) on 4 vCPUs (Intel Xeon).", "PBE single point with band energies (2 atoms, 12×12×12 k-mesh, bands at 298 k-points): 5 s on 4 vCPUs (Intel Xeon).", "Together these used 2.5 vCPU-minutes."]}}